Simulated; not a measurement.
{"formula": "CaLaMgSn", "space_group": "F-43m", "property": "relaxed structure and formation energy", "method": {"name": "r²SCAN", "program": "dft", "known_error": "On alloys and other crystals with few anions or none in our tests, it missed measured formation enthalpies by 0.05 eV per atom and volumes by 1.5% on average. Its competing phases and elements may have used any of our builds. Put on one zero, their energies agreed within 0.13 meV per atom in nine of ten, but about one magnetic run in fifty ended in another state."}, "notes": ["A learned potential took the relaxation's first steps, and DFT finished it. No distortion of lower symmetry was looked for, except any that an order of spins or orbitals brings, so the crystal may be unstable against one.", "The values with spin–orbit coupling rest on a further run, with no atom moved. All the others leave it out.", "The hull is built from a list of measured and predicted phases of these elements, in the same method. Most of those were relaxed by a learned potential and then loosely by DFT, which in a few left the potential's cell as it was.", "The states at the Fermi level are averaged over about 0.1 eV.", "Our list of phases has no other structure of this formula, so none was compared.", "r²SCAN puts grey tin, the reference for Sn, about 0.1 eV per atom too far below white tin, the metal (against the real difference in Mehl et al., arXiv:2010.07168). So a metal's formation energy can be about 0.1 eV too high for each Sn atom, as our fit to measured intermetallics also finds, with a wide scatter. That changes its energy above the hull only where elemental Sn is a competing phase."], "values": {"formation_energy_eV_per_atom": -0.475, "energy_above_hull_meV_per_atom": 134, "cohesive_energy_eV_per_atom": 3.22, "band_gap_eV": 0.0, "states_at_fermi_level_per_eV_per_atom": 0.84, "unenhanced_sommerfeld_coefficient_mJ_per_K2_per_mol_of_atoms": 1.97, "density_g_per_cm3": 4.52, "volume_Å3_per_atom": 29.54, "magnetic_order": "none", "formation_energy_with_spin_orbit_eV_per_atom": -0.476, "band_gap_with_spin_orbit_eV": 0.0, "states_at_fermi_level_with_spin_orbit_per_eV_per_atom": 0.85, "dimensions_of_bonding": 3, "is_polar": false, "nearest_neighbours_Å": {"Ca–Mg": 3.37, "Ca–Sn": 3.37, "La–Mg": 3.37}, "neighbours": {"Ca": "4 Mg at 3.37 Å, 4 Sn at 3.37 Å and 6 La at 3.89 Å", "La": "4 Mg at 3.37 Å, 4 Sn at 3.37 Å and 6 Ca at 3.89 Å", "Mg": "4 Ca at 3.37 Å and 4 La at 3.37 Å", "Sn": "4 Ca at 3.37 Å and 4 La at 3.37 Å"}, "shortest_distances_of_other_pairs_Å": {"Mg–Sn": 3.89}, "lowest_mixture_of_other_formulas": [{"formula": "Ca2Sn", "space_group": "Pnma", "share_of_atoms": 0.375, "formation_energy_eV_per_atom": -0.766, "structure_is_from": "the Materials Project"}, {"formula": "LaMg3", "space_group": "Fm-3m", "share_of_atoms": 0.333, "formation_energy_eV_per_atom": -0.152, "structure_is_from": "the Materials Project"}, {"formula": "La4Sn3", "space_group": "I-43d", "share_of_atoms": 0.292, "formation_energy_eV_per_atom": -0.931, "structure_is_by_analogy": true}], "energy_above_that_mixture_meV_per_atom": 134}, "structure": {"cell": {"a": 7.79}, "sites": [["Ca", "4a", 0, 0, 0], ["La", "4b", 0.5, 0.5, 0.5], ["Mg", "4c", 0.25, 0.25, 0.25], ["Sn", "4d", 0.75, 0.75, 0.75]], "relaxed_in": "r²SCAN", "before_relaxation": {"source": "a calculated one from the Alexandria database", "space_group": "F-43m", "cell": {"a": 7.788}, "sites": [["Ca", "4a", 0, 0, 0], ["La", "4b", 0.5, 0.5, 0.5], ["Mg", "4c", 0.25, 0.25, 0.25], ["Sn", "4d", 0.75, 0.75, 0.75]]}}, "notes_on_the_results": {"notes": ["The formation energy is relative to fcc Ca, double hcp La, hcp Mg and grey Sn.", "No lower state came from starting with parallel or opposed spins."]}, "run_times": {"relaxation_and_ground_state": ["The learned potential PET-MAD, first guess at the structure, which DFT may not use (4 atoms): 15 s on 4 vCPUs (AMD EPYC).", "r²SCAN single point, 8 runs: from 8 s (4 atoms, 5×5×5 k-mesh, spin-polarised) to 44 s (8 atoms, 256 k-points, spin-polarised, light settings) on 4 vCPUs (Intel Xeon), summing to 2.3 min.", "r²SCAN relaxation, 2 runs (4 atoms, 4 steps): 13 s (7×7×7 k-mesh) and 27 s (12×12×12 k-mesh) on 4 vCPUs (Intel Xeon).", "r²SCAN single point with band energies (4 atoms, 7×7×7 k-mesh, bands at 72 k-points): 17 s on 4 vCPUs (Intel Xeon).", "r²SCAN single point with density of states (4 atoms, 11×11×11 k-mesh): 16 s on 4 vCPUs (Intel Xeon).", "r²SCAN+SOC single point with density of states (4 atoms, 11×11×11 k-mesh): 19 s on 16 vCPUs (Intel Xeon).", "Together these used 20 vCPU-minutes."]}}